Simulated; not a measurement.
{"formula": "In2Te3", "space_group": "Imm2", "property": "piezoelectric response", "method": {"name": "r²SCAN+rVV10, from the Berry phases and stresses of strained cells, the Born charges and the vibrations at Γ, at 0 K, with the response to a field in r²SCAN", "program": "dft", "known_error": "In our tests of r²SCAN on three crystals like wurtzite, d₃₃ was 2 to 20% from the measured one, and a soft crystal's coefficients, or those whose electrons' and atoms' parts largely cancel, can be much further off."}, "notes": ["The coefficients are the independent ones of one domain, in Voigt's notation, with x along a and y in the plane of a and b. e is for a held strain, and d for a free crystal.", "The values leave out spin–orbit coupling.", "The remaining notes are on the crystal's structure and ground state.", "Without spin–orbit coupling, a narrow gap in r²SCAN+rVV10 of a compound of Sb, Te, Hg or Tl can be too wide as well as too narrow."], "caution": "The crystal's structure or ground state is in some doubt; see the notes after the results.", "values": {"largest_longitudinal_e_C_per_m2": 0.3, "largest_longitudinal_d_pC_per_N": 7.0, "largest_shear_d_pC_per_N": 13.0, "size_of_hydrostatic_d_pC_per_N": 4.7, "largest_longitudinal_g_mV_m_per_N": 67.0, "largest_thickness_coupling_k2_percent": 1.7, "largest_shear_thickness_coupling_k2_percent": 3.0, "largest_clamped_film_e31f_C_per_m2": 0.16, "largest_harvesting_figure_GPa": 0.2, "e_C_per_m2": {"e15": -0.06, "e24": 0.24, "e31": -0.02, "e32": 0.23, "e33": 0.13}, "d_pC_per_N": {"d15": -3.0, "d24": 13.0, "d31": -1.6, "d32": 3.8, "d33": 2.5}, "elastic_constants_GPa": {"C11": 55.7, "C12": 7.1, "C13": 17.3, "C22": 50.3, "C23": 18.5, "C33": 33.9, "C44": 18.5, "C55": 19.1, "C66": 6.5}}, "structure": {"cell": {"a": 4.377, "b": 13.178, "c": 6.247}, "sites": [["In", "4d", 0, 0.16, 0], ["Te", "2a", 0, 0, 0.2784], ["Te", "4d", 0, 0.3502, 0.2085]], "relaxed_in": "r²SCAN+rVV10", "starting_structure": "a calculated one from the Materials Project"}, "ground_state": {"method": "r²SCAN+rVV10", "program": "dft", "energy_above_hull_meV_per_atom": 9, "magnetic_order": "none"}, "notes_on_the_results": {"notes": ["The longitudinal e is largest in size along (x, y, z) = (0.00, 0.77, 0.64), at +0.30 C/m². Of that, −0.41 comes from the electrons with the atoms held, and +0.71 from the atoms' shifts.", "A plate's most nearly longitudinal thickness vibration has a coupling k² of up to 1.7%, with the plate's normal along (x, y, z) = (0.00, 0.74, 0.68). Along it, the static permittivity with the cell held is 11.6, and the stiffness against stretching is 50 GPa. A shear thickness vibration's k² is up to 3.0%, with the normal along b. Its motion is along (x, y, z) = (0.00, 0.00, 1.00), with an e of 0.24 C/m² in size and a stiffness at zero field of 18.5 GPa. The static permittivity along that normal is 11.5.", "In a film that its substrate holds in the plane, the transverse coefficient e₃₁,f, which is the charge on its faces for a stretch in the plane, is up to 0.16 C/m² in size, with the film's normal along c. With that normal, e₃₁,f is +0.16 C/m² for a stretch along (x, y, z) = (0.00, 1.00, 0.00), against −0.08 for one across that. Of the +0.16, −0.47 comes from the electrons with the atoms held, and +0.63 from the atoms' shifts, to which the vibration at 162 cm⁻¹ (52% Te and 48% In, by kinetic energy) gives +0.69. The harvesting figure e₃₁,f²/ε is up to 0.2 GPa, with the normal along c, where the film's relative permittivity is 11.7.", "In size, the largest longitudinal d is 7.0 pC/N, along (x, y, z) = (0.00, 0.78, 0.63). The largest voltage coefficient g of a plate with electrodes on its faces, which is d over the free crystal's permittivity, both along its normal, is 67.0 mV m/N, along (x, y, z) = (0.00, 0.78, 0.63). The largest shear coefficient of any cut is 13.0 pC/N in size, with the field along b, and the shear in a plane that contains the field. The hydrostatic coefficient, which is the polarisation that an equal pressure on all sides gives, is 4.7 pC/N in size. For a field along the polar axis, in whichever sense gives the larger result, the least of the three principal strain coefficients is −1.6 pC/N.", "The remaining notes are on the crystal's structure and ground state.", "The crystal lies 9 meV per atom above another structure of this formula, one from our own calculations in space group Cc."]}, "run_times": {"this_property": ["r²SCAN+rVV10 finite-difference Γ-point phonons with their ground state (5 atoms, 192 k-points): 40 s on 16 vCPUs (AMD EPYC).", "r²SCAN DFPT permittivity and Born charges with their ground state (5 atoms, 192 k-points, further k-points of its own for the field's response): 52 s on 16 vCPUs (AMD EPYC).", "r²SCAN+rVV10 single point with Berry-phase polarisation, 7 runs (5 atoms, 11×11×11 k-mesh): 50 s to 1.7 min each on 16 vCPUs (AMD EPYC), summing to 8.9 min.", "Together these used 2.8 vCPU-hours."]}}